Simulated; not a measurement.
{"formula": "SrPd(PO4)2", "space_group": "C2/c", "property": "electric field gradients and quadrupole couplings", "method": {"name": "r²SCAN", "program": "dft", "known_error": "In our tests on 74 crystals, 83 quadrupole couplings of various elements lay typically 10% from the measured ones, and within 25% four times in five, though small ones can be far off."}, "notes": ["The gradients are for atoms at rest. Vzz is the tensor's principal value of largest size. A coupling is the size of eQVzz/h, for the isotope's tabulated quadrupole moment Q (Stone, IAEA, INDC(NDS)-0833, 2021). A site's number counts its element's sites in the structure's order.", "The remaining notes are on the crystal's structure and ground state.", "In our tests on compounds of Rh, Ir, Pd, Pt or Au with oxygen or a halogen, the gap in r²SCAN was typically 30 to 50% narrower than HSE06's, which may itself be too wide."], "caution": "Some of these results are doubtful; see the notes after them.", "structure": {"cell": {"a": 16.363, "b": 5.175, "c": 7.976, "beta": 115.53}, "sites": [["Sr", "4e", 0, 0.685, 0.25], ["Pd", "4c", 0.25, 0.25, 0], ["P", "8f", 0.1473, 0.2401, 0.2645], ["O", "8f", 0.0548, 0.2784, 0.1062], ["O", "8f", 0.1429, 0.022, 0.8601], ["O", "8f", 0.1603, 0.4607, 0.4089], ["O", "8f", 0.2305, 0.2344, 0.2252]], "relaxed_in": "r²SCAN", "starting_structure": "a guess, made by putting other elements into another crystal's structure, and relaxing or resizing it with learned potentials"}, "values": {"sites": {"Sr": {"Vzz_1e21_V_per_m2": -6.16, "asymmetry": 0.35, "isotope": "87Sr", "quadrupole_coupling_size_MHz": 45.5, "highest_NQR_line_MHz": 7.5}, "Pd": {"Vzz_1e21_V_per_m2": null}, "P": {"Vzz_1e21_V_per_m2": -2.7, "asymmetry": 0.26}, "O1": {"Vzz_1e21_V_per_m2": 7.55, "asymmetry": 0.26, "Vzz_axis": "towards a neighbouring P", "isotope": "17O", "quadrupole_coupling_size_MHz": 4.67, "highest_NQR_line_MHz": 1.38}, "O2": {"Vzz_1e21_V_per_m2": 11.9, "asymmetry": 0.9, "Vzz_axis": "at 35° to its shortest bond (to P)", "isotope": "17O", "quadrupole_coupling_size_MHz": 7.38, "highest_NQR_line_MHz": 1.98}, "O3": {"Vzz_1e21_V_per_m2": 13.0, "asymmetry": 0.71, "Vzz_axis": "at 32° to its shortest bond (to P)", "isotope": "17O", "quadrupole_coupling_size_MHz": 8.04, "highest_NQR_line_MHz": 2.23}, "O4": {"Vzz_1e21_V_per_m2": 13.9, "asymmetry": 0.69, "Vzz_axis": "at 30° to its shortest bond (to P)", "isotope": "17O", "quadrupole_coupling_size_MHz": 8.6, "highest_NQR_line_MHz": 2.4}}}, "ground_state": {"method": "r²SCAN", "program": "dft", "energy_above_hull_meV_per_atom": 4, "magnetic_order": "none"}, "notes_on_the_results": {"notes": ["In 10²¹ V/m², Vzz comes out as −3.23 (asymmetry 0.48) at Pd. That isn't given as a value, since it's what is left of large parts that cancel, on which our codes have disagreed.", "By Löwdin's projections, O2's p orbital along the axis of Vzz holds 1.48 electrons, and the two across it 1.76 each on average; O3's p orbital along the axis of Vzz holds 1.47 electrons, and the two across it 1.77 each on average; O4's p orbital along the axis of Vzz holds 1.46 electrons, and the two across it 1.78 each on average. These counts move charge from anions to cations, so they compare only between sites with like neighbours, and to about 0.03 electron. In our tests such counts followed large changes of a gradient, but not always those of about 10%.", "Where the asymmetry is near 1, Vzz's sign and axis say little."]}, "run_times": {"this_property": ["r²SCAN single point with electric field gradients (24 atoms, 135 k-points): 9 s on 16 vCPUs (AMD EPYC).", "r²SCAN single point (24 atoms, 135 k-points): 17 s on 16 vCPUs (AMD EPYC).", "Together these used 6.9 vCPU-minutes."]}}